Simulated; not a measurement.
{"subject": "A step of wet etching: the Si–H bond of SiH(CH₃)₂–H, attacked in water by H₂O₂, as an oxidant, with 3 further water molecules", "context": "The cluster is a free molecule that stands for one site of hydrogen-rich SiC or SiCO, with no lattice to hold it. The etchant is met in peroxide baths. Clusters and etchants are crossed systematically, so this needn't be a workable etch, and one step's rate isn't a film's etch rate.", "cluster_smiles": "C[SiH:1](C)[H:2]", "etchant_smiles": "[OH:3][OH:4]", "numbered_atoms": "1 is the centre, 2 leaves it, and 3 or an atom like it attacks, and parts from 4. Protons on N, O, S and halogens are free to move, so the names are of the starting forms.", "total_charge": 0, "method": {"search": "A learned potential (OrbMol-v2), with a correction for the solvent that we fitted to DFT, searched at random for the complexes, intermediates and saddles, with protons passing directly or by way of the other molecules. It kept only paths on which the named etchant breaks the named bond, though a water may bind the centre too, and which leave the cluster's other bonds whole. So an attack by another of the molecules, on another bond or on a capping group may be faster. Most of that search ran on a quicker network that we taught to copy the potential, which then refined the lowest. A further search sought only a 1,2-shift, in which the oxidant's O binds one end of the bond, and the other end moves on to it as the oxidant splits. All structures are closed shells, so no path by way of radicals, or of the solid's own electrons and holes, was searched.", "structures_and_vibrations": "B3LYP-D4 in PySCF, in a C-PCM continuum of water with SMD's radii (but at least 2 Å for metals), then converged the lowest candidates, followed each saddle downhill to both its ends by relaxations in short steps, and gave the vibrations, by differences of its forces. Its basis is def2-SVP on H to F, and def2-TZVP on heavier atoms without the main groups' f functions, with diffuse functions on N, chalcogens and halogens. Every structure, vibration and energy here is from DFT or beyond. ", "energies": "Final energies are single points by PySCF, in the def2-TZVPD basis with density fitting, in SMD's continuum of water at 25 °C, with SMD18's radii for Br and I and at least 2 Å for each metal. Elements past Kr have def2's scalar-relativistic core potentials, and there is no other relativity, no spin–orbit coupling and no counterpoise correction. The second continuum is C-PCM, with 1.2 times the van der Waals radii (1.32 Å for H, and at least 2.4 Å for metals) and no surface tensions. The values in a vacuum are on the same structures. There most ions with two or more negative charges don't bind their last electrons, which only the basis holds in. CCSD(T) is a composite estimate of its basis limit in a vacuum, with ωB97M-V's solvation energy added: Hartree–Fock in quadruple zeta, MP2's correlation extrapolated from triple and quadruple zeta (both by PySCF), and Psi4's DLPNO-CCSD(T) less its local MP2 in triple zeta, with its normal cut-offs, but for a tight one on pairs and looser ones on triples. The bases are jun-cc-pV(n+d)Z for H, B to F and Al to Cl, cc-pwCVnZ for the d block, and aug-cc-pwCVnZ less its highest diffuse shell for the heavier p block, with core potentials from Cu on. The d block's outer cores and the heavier p block's d shells are correlated, and other cores are frozen. On 14 small reactions of ours, the local approximation was 0.014 eV (0.6% of their mean size) from canonical CCSD(T) on average, and at most 0.04 eV (3%), and bound every complex a little too weakly.", "charges_and_bond_orders": "Charges, Wiberg's bond orders (both in intrinsic atomic orbitals) and frontier levels are ωB97M-V's in SMD. Atoms are numbered by their lines in that point's own structure, and angles are in degrees.", "free_energies": "A free energy adds to each method's energy the zero-point and thermal terms of a rigid rotor and harmonic oscillator, with Grimme's free-rotor entropy for soft modes, at 1 mol/L. Each state is the lowest arrangement that was found for it, with no symmetry number or entropy of conformers, so values are for one bond. Changes of conformer and of hydrogen bonds, the moves of protons away from an intermediate's centre or within the reactants' and products' complexes, and a metal's uptake of water are all taken to be fast.", "barriers_and_rates": "The barrier is the largest rise in free energy along the path, from the separate reactants, their complex, or any intermediate that is reached before that rise's top. B3LYP-D4, with estimated thermal terms, judges which minima off the path are so reached. But where such a minimum seemed deep enough to raise the barrier, and its way in lay within about 30 kJ/mol of that top, ωB97M-V at 25 °C settles it for all methods. Every method's barrier is along the path that is lowest by ωB97M-V, which needn't be its own lowest. Rates are Eyring's, with no tunnelling or recrossing. The continuum is that of pure water at 25 °C at every temperature, which is a rough stand-in for a hot or concentrated bath, and its own entropy is counted in the energy. Bringing molecules together costs a gas's entropy here, so a barrier from the separate reactants probably grows too fast with temperature, by roughly 15 kJ/mol in 100 K, and these rates give no reliable activation energy."}, "known_errors": "These calculations missed their check against measurements, in every method. On 31 measured rates of molecules in water, ωB97M-V's barriers are 13 kJ/mol (17%) off on average, which is over a hundredfold in rate. It orders 49 of 53 clearly different pairs of molecules' rates rightly, but its differences are about as far off as the measured ones are large. Against 19 etch rates of Si, Ge and their compounds, each taken as one site's barrier, it's 27 kJ/mol (30%) off, and orders only 16 of 21 clear pairs rightly, so it doesn't predict selectivities. Its 22 activation energies are 30 kJ/mol (51%) too low on average. No molecule tested an oxidation, fluoride's attack on Si, or any bond of Si or Ge but Si–O, and nothing tested HfO₂, ZrO₂, a low-k film or any III–V compound but AlN. For Si–Si and Si–H bonds, ωB97M-V's barriers are 4 kJ/mol (5%) off on average against five etch rates of silicon, in baths with no oxidant. In our oxidations by peroxides, ωB97M-V is on average 14 kJ/mol (about 12% of the barrier) above CCSD(T) at 100 highest saddles whose O–O is over 1.7 Å, by up to 49, but on average level with it at 292 shorter ones. So a barrier with a long O–O is probably too high, and its choice between two mechanisms with unlike O–O lengths is unreliable. The products' complex is the lowest oxidised form that was found, which may lie further steps beyond the last saddle. In our own tests, three new searches in place of the one, with an earlier and less thorough way of following them up, moved 102 barriers by 4 kJ/mol (6%) on average, 13 of them by over 10, and by at most 26. Converging and vibrating the structures again in a triple-zeta basis on every atom moved 21 smaller cases' barriers by 1.2 kJ/mol (1.4%) on average, and by at most 4. The forces leave out the grid's response. Adding it, on a finer grid, moved 34 structures' free energies by 0.3 kJ/mol on average (0.4% of a typical barrier), and by at most 3.", "separate_reactants": {"about": "The zero of every level is the cluster alone at 1 mol/L, and the etchant together with its waters at 1 mol/L, each in the continuum.", "cluster": {"centre": "Si2", "centre's_charge": 1.04, "centre's_neighbours": [{"atoms": "Si2–H7", "group": "H, which leaves", "length_ang": 1.493, "bond_order": 0.93, "charge": -0.18}, {"atoms": "Si2–C1", "group": "CH₃", "length_ang": 1.872, "bond_order": 0.89, "charge": -0.89, "angle_from_the_leaving_atom": 110}, {"atoms": "Si2–C3", "group": "CH₃", "length_ang": 1.872, "bond_order": 0.89, "charge": -0.89, "angle_from_the_leaving_atom": 110}, {"atoms": "Si2–H8", "group": "H", "length_ang": 1.493, "bond_order": 0.93, "charge": -0.18, "angle_from_the_leaving_atom": 107}], "highest_filled_eV": -10.871, "lowest_empty_eV": 1.347}, "etchant_with_its_waters": {"molecules": "H₂O₂ + 3 H₂O", "highest_filled_eV": -10.452}}, "mechanism": "oxidation in one step", "lowest_path_found": [{"point": "the reactants' complex", "molecules": "SiC₂H₈ + H₂O₂ + 3 H₂O", "free_energy_at_25_C_kJ_per_mol": {"ωB97M-V": 27.8, "PBE0-D3(BJ)": 26.6, "r²SCAN-D4": 26.6, "LC-ωPBE-D3(BJ)": 27.6, "CCSD(T)": 29.5, "ωB97M-V in C-PCM": 36.9}, "energy_without_thermal_terms_by_ωB97M-V_kJ_per_mol": -17.6, "centre": "Si2", "centre's_charge": 1.03, "centre's_neighbours": [{"atoms": "Si2–H4", "group": "H, which leaves", "length_ang": 1.492, "bond_order": 0.93, "charge": -0.18}, {"atoms": "Si2–C1", "group": "CH₃", "length_ang": 1.872, "bond_order": 0.89, "charge": -0.89, "angle_from_the_leaving_atom": 110}, {"atoms": "Si2–C3", "group": "CH₃", "length_ang": 1.871, "bond_order": 0.89, "charge": -0.89, "angle_from_the_leaving_atom": 110}, {"atoms": "Si2–H13", "group": "H", "length_ang": 1.492, "bond_order": 0.93, "charge": -0.18, "angle_from_the_leaving_atom": 107}]}, {"point": "saddle 1", "what": "Between the two ends of its descents, Si2–O5 forms, H4–O5 forms, Si2–H4 breaks and O5–O6 breaks.", "unstable_mode_per_cm": "554i", "that_mode_mostly_changes": ["H4–O5", "O5–O6"], "free_energy_at_25_C_kJ_per_mol": {"ωB97M-V": 147.8, "PBE0-D3(BJ)": 139.7, "r²SCAN-D4": 113.0, "LC-ωPBE-D3(BJ)": 166.1, "CCSD(T)": 152.3, "ωB97M-V in C-PCM": 151.3}, "energy_without_thermal_terms_by_ωB97M-V_kJ_per_mol": 103.7, "centre": "Si2", "centre's_charge": 1.12, "centre's_neighbours": [{"atoms": "Si2–H4", "group": "H, which leaves", "length_ang": 1.549, "bond_order": 0.72, "charge": -0.16}, {"atoms": "Si2–C1", "group": "CH₃", "length_ang": 1.881, "bond_order": 0.84, "charge": -0.89, "angle_from_the_leaving_atom": 120}, {"atoms": "Si2–C3", "group": "CH₃", "length_ang": 1.882, "bond_order": 0.84, "charge": -0.89, "angle_from_the_leaving_atom": 121}, {"atoms": "Si2–O5", "group": "O(O)", "length_ang": 1.938, "bond_order": 0.36, "charge": -0.53, "hydrogen_bonds_accepted": 1, "angle_from_the_leaving_atom": 62}, {"atoms": "Si2–H13", "group": "H", "length_ang": 1.543, "bond_order": 0.79, "charge": -0.28, "angle_from_the_leaving_atom": 91}], "other_changing_bonds": [{"atoms": "H4–O5", "length_ang": 1.819, "bond_order": 0.14}, {"atoms": "O5–O6", "length_ang": 1.619, "bond_order": 0.77}], "other_imaginary_modes_counted_as_real_per_cm": ["52i"]}, {"point": "the products' complex", "molecules": "SiC₂H₈O + 4 H₂O", "free_energy_at_25_C_kJ_per_mol": {"ωB97M-V": -412.7, "PBE0-D3(BJ)": -410.8, "r²SCAN-D4": -413.2, "LC-ωPBE-D3(BJ)": -413.7, "CCSD(T)": -419.5, "ωB97M-V in C-PCM": -412.5}, "energy_without_thermal_terms_by_ωB97M-V_kJ_per_mol": -467.4, "centre": "Si2", "centre's_charge": 1.42, "centre's_neighbours": [{"atoms": "Si2–H4", "group": "H(O), which leaves", "length_ang": 2.305, "bond_order": 0, "charge": 0.38}, {"atoms": "Si2–C1", "group": "CH₃", "length_ang": 1.863, "bond_order": 0.84, "charge": -0.92}, {"atoms": "Si2–C3", "group": "CH₃", "length_ang": 1.859, "bond_order": 0.86, "charge": -0.91}, {"atoms": "Si2–O6", "group": "OH", "length_ang": 1.672, "bond_order": 0.73, "charge": -0.9, "hydrogen_bonds_accepted": 1}, {"atoms": "Si2–H13", "group": "H", "length_ang": 1.493, "bond_order": 0.87, "charge": -0.21}]}], "barrier": {"at_25_C_kJ_per_mol": {"ωB97M-V": 147.8, "PBE0-D3(BJ)": 139.7, "r²SCAN-D4": 113.0, "LC-ωPBE-D3(BJ)": 166.1, "CCSD(T)": 152.3, "ωB97M-V in C-PCM": 151.3}, "range_over_the_methods_kJ_per_mol": 53.1, "that_range_as_percent_of_ωB97M-V's_barrier": 36, "by_ωB97M-V_it_runs": "from the separate reactants to saddle 1", "its_parts_by_ωB97M-V_kJ_per_mol": {"energy_in_a_vacuum": 78.5, "the_continuum": 25.2, "zero_point_energy": -2.1, "thermal_enthalpy": 0.7, "minus_T_times_entropy": 45.6}, "the_same_rise_by_the_structures'_B3LYP-D4_kJ_per_mol": 146.4}, "rates": [{"celsius": 25, "barrier_by_ωB97M-V_kJ_per_mol": 147.8, "log10_of_the_rate_per_second_with_1_mol_per_L_of_etchant": {"ωB97M-V": -13.1, "PBE0-D3(BJ)": -11.7, "r²SCAN-D4": -7.0, "LC-ωPBE-D3(BJ)": -16.3, "CCSD(T)": -13.9, "ωB97M-V in C-PCM": -13.7}, "log10_of_the_dilute_rate_constant_from_the_separate_reactants_by_ωB97M-V_L_per_mol_s": -13.1}, {"celsius": 80, "barrier_by_ωB97M-V_kJ_per_mol": 157.0, "log10_of_the_rate_per_second_with_1_mol_per_L_of_etchant": {"ωB97M-V": -10.4, "PBE0-D3(BJ)": -9.2, "r²SCAN-D4": -5.2, "LC-ωPBE-D3(BJ)": -13.1, "CCSD(T)": -11.0, "ωB97M-V in C-PCM": -10.9}}], "another_path": {"mechanism": "oxidation in several steps", "points": ["the reactants' complex", {"point": "saddle 2", "what": "Between the two ends of its descents, Si2–O5 forms and H21 moves from O6 to O8.", "unstable_mode_per_cm": "108i", "that_mode_mostly_changes": ["Si2–O5"], "free_energy_at_25_C_kJ_per_mol": {"ωB97M-V": 154.6, "PBE0-D3(BJ)": 150.3, "r²SCAN-D4": 144.1, "LC-ωPBE-D3(BJ)": 157.9, "CCSD(T)": 168.2, "ωB97M-V in C-PCM": 173.7}, "energy_without_thermal_terms_by_ωB97M-V_kJ_per_mol": 107.5, "centre": "Si2", "centre's_charge": 1.06, "centre's_neighbours": [{"atoms": "Si2–H4", "group": "H, which leaves", "length_ang": 1.494, "bond_order": 0.89, "charge": -0.19}, {"atoms": "Si2–C1", "group": "CH₃", "length_ang": 1.911, "bond_order": 0.78, "charge": -0.9, "angle_from_the_leaving_atom": 101}, {"atoms": "Si2–C3", "group": "CH₃", "length_ang": 1.883, "bond_order": 0.86, "charge": -0.88, "angle_from_the_leaving_atom": 116}, {"atoms": "Si2–O5", "group": "O(O)", "length_ang": 2.294, "bond_order": 0.22, "charge": -0.65, "hydrogen_bonds_accepted": 0, "angle_from_the_leaving_atom": 74}, {"atoms": "Si2–H13", "group": "H", "length_ang": 1.511, "bond_order": 0.84, "charge": -0.23, "angle_from_the_leaving_atom": 120}], "other_changing_bonds": [{"atoms": "O6–H21", "length_ang": 1.372, "bond_order": 0.28}, {"atoms": "O8–H21", "length_ang": 1.089, "bond_order": 0.55}]}, {"point": "intermediate 1", "what": "an adduct", "molecules": "SiC₂H₉O₂⁻ + H₃O⁺ + 2 H₂O", "free_energy_at_25_C_kJ_per_mol": {"ωB97M-V": 144.9, "PBE0-D3(BJ)": 132.0, "r²SCAN-D4": 119.2, "LC-ωPBE-D3(BJ)": 146.9, "CCSD(T)": 155.0, "ωB97M-V in C-PCM": 155.6}, "energy_without_thermal_terms_by_ωB97M-V_kJ_per_mol": 94.5, "centre": "Si2", "centre's_charge": 1.17, "centre's_neighbours": [{"atoms": "Si2–H4", "group": "H, which leaves", "length_ang": 1.616, "bond_order": 0.59, "charge": -0.34}, {"atoms": "Si2–C1", "group": "CH₃", "length_ang": 1.888, "bond_order": 0.83, "charge": -0.89, "angle_from_the_leaving_atom": 95}, {"atoms": "Si2–C3", "group": "CH₃", "length_ang": 1.899, "bond_order": 0.8, "charge": -0.89, "angle_from_the_leaving_atom": 93}, {"atoms": "Si2–O6", "group": "O(O)", "length_ang": 1.834, "bond_order": 0.54, "charge": -0.52, "hydrogen_bonds_accepted": 1, "angle_from_the_leaving_atom": 83}, {"atoms": "Si2–H13", "group": "H", "length_ang": 1.55, "bond_order": 0.72, "charge": -0.29, "angle_from_the_leaving_atom": 159}]}, {"point": "saddle 3", "what": "Between the two ends of its descents, H4–O5 forms, Si2–H4 breaks, O5–O6 breaks and H21 moves from O8 to O6.", "unstable_mode_per_cm": "602i", "that_mode_mostly_changes": ["O8–H21", "O6–H21", "H4–O5"], "free_energy_at_25_C_kJ_per_mol": {"ωB97M-V": 158.5, "PBE0-D3(BJ)": 140.3, "r²SCAN-D4": 115.8, "LC-ωPBE-D3(BJ)": 169.7, "CCSD(T)": 163.8, "ωB97M-V in C-PCM": 165.1}, "energy_without_thermal_terms_by_ωB97M-V_kJ_per_mol": 114.7, "centre": "Si2", "centre's_charge": 1.21, "centre's_neighbours": [{"atoms": "Si2–H4", "group": "H, which leaves", "length_ang": 1.584, "bond_order": 0.62, "charge": -0.26}, {"atoms": "Si2–C1", "group": "CH₃", "length_ang": 1.886, "bond_order": 0.81, "charge": -0.89, "angle_from_the_leaving_atom": 98}, {"atoms": "Si2–C3", "group": "CH₃", "length_ang": 1.886, "bond_order": 0.81, "charge": -0.9, "angle_from_the_leaving_atom": 98}, {"atoms": "Si2–O5", "group": "O(O)", "length_ang": 1.791, "bond_order": 0.57, "charge": -0.52, "hydrogen_bonds_accepted": 0, "angle_from_the_leaving_atom": 68}, {"atoms": "Si2–H13", "group": "H", "length_ang": 1.588, "bond_order": 0.64, "charge": -0.32, "angle_from_the_leaving_atom": 154}], "other_changing_bonds": [{"atoms": "H4–O5", "length_ang": 1.895, "bond_order": 0.12}, {"atoms": "O5–O6", "length_ang": 1.578, "bond_order": 0.83}, {"atoms": "O6–H21", "length_ang": 1.151, "bond_order": 0.47}, {"atoms": "O8–H21", "length_ang": 1.273, "bond_order": 0.36}]}, "the products' complex"], "barrier_at_25_C_kJ_per_mol": {"ωB97M-V": 158.5, "PBE0-D3(BJ)": 150.3, "r²SCAN-D4": 144.1, "LC-ωPBE-D3(BJ)": 169.7, "CCSD(T)": 168.2, "ωB97M-V in C-PCM": 173.7}}, "rival_saddles": [{"between_the_same_states_as": "saddle 1", "point": "saddle 4", "what": "Between the two ends of its descents, Si2–O6 forms, H4–O6 forms, Si2–H4 breaks, O5–O6 breaks, H18 moves from O6 to O8, H20 moves from O7 to O9, H22 moves from O8 to O7 and H23 moves from O9 to O5.", "unstable_mode_per_cm": "841i", "that_mode_mostly_changes": ["H4–O6", "Si2–H4"], "free_energy_at_25_C_kJ_per_mol": {"ωB97M-V": 171.6, "PBE0-D3(BJ)": 135.9, "r²SCAN-D4": 94.5, "LC-ωPBE-D3(BJ)": 194.9, "CCSD(T)": 146.5, "ωB97M-V in C-PCM": 173.6}, "energy_without_thermal_terms_by_ωB97M-V_kJ_per_mol": 136.2, "centre": "Si2", "centre's_charge": 1.12, "centre's_neighbours": [{"atoms": "Si2–H4", "group": "H, which leaves", "length_ang": 1.619, "bond_order": 0.54, "charge": -0.01}, {"atoms": "Si2–C1", "group": "CH₃", "length_ang": 1.858, "bond_order": 0.9, "charge": -0.89, "angle_from_the_leaving_atom": 107}, {"atoms": "Si2–C3", "group": "CH₃", "length_ang": 1.858, "bond_order": 0.9, "charge": -0.89, "angle_from_the_leaving_atom": 107}, {"atoms": "Si2–O6", "group": "OH(O)", "length_ang": 2.874, "bond_order": 0.12, "charge": -0.48, "hydrogen_bonds_accepted": 0, "angle_from_the_leaving_atom": 10}, {"atoms": "Si2–H13", "group": "H", "length_ang": 1.488, "bond_order": 0.92, "charge": -0.15, "angle_from_the_leaving_atom": 101}], "other_changing_bonds": [{"atoms": "H4–O6", "length_ang": 1.314, "bond_order": 0.36}, {"atoms": "O5–O6", "length_ang": 1.827, "bond_order": 0.57}]}], "net_reaction": {"about": "That bond's reaction with the neutral reagent, between separate molecules in the continuum with no explicit water, each at 1 mol/L but for water, which is pure. The path's own products may differ from these, as by taking up water. Against eight measured equilibria, ωB97M-V's net reactions are 28 kJ/mol (109%) too favourable for the four in which HF replaces a borate's OH, and 6 (47%) off on average for the rest.", "smiles": "C[SiH2]C + OO >> C[SiH](C)O + O", "free_energy_at_25_C_kJ_per_mol": {"ωB97M-V": -430.9, "PBE0-D3(BJ)": -423.6, "r²SCAN-D4": -426.8, "LC-ωPBE-D3(BJ)": -430.9, "CCSD(T)": -441.8, "ωB97M-V in C-PCM": -427.7}, "energy_without_thermal_terms_by_ωB97M-V_kJ_per_mol": -447.2}, "starts_in_the_search": 11400, "doubts": ["Some of these results are doubtful; see the notes after them."], "series": ["Si–H, with H or CH₃ on the centre, in which what changes is the number of CH₃ groups on the centre", "SiH(CH₃)₂–H with each etchant"], "structures_ang": {"the separate cluster": ["C -1.147 -0.919 -0.594", "Si -0.358 0.607 0.149", "C 1.472 0.369 0.459", "H -1.038 -1.781 0.085", "H -2.223 -0.763 -0.779", "H -0.668 -1.176 -1.553", "H -0.563 1.769 -0.764", "H -1.041 0.948 1.431", "H 1.641 -0.469 1.155", "H 1.925 1.274 0.895", "H 1.999 0.141 -0.483"], "the reactants' complex": ["C 2.111 -0.118 -1.793", "Si 2.209 -1.354 -0.391", "C 1.124 -0.869 1.055", "H 1.808 -2.703 -0.886", "O -2.825 -1.284 0.745", "O -3.550 -0.142 1.252", "O -1.532 1.370 2.209", "O -0.426 1.977 -0.268", "O -1.782 -0.139 -1.462", "H 1.086 -0.066 -2.194", "H 2.391 0.889 -1.441", "H 2.790 -0.395 -2.617", "H 3.624 -1.473 0.066", "H 1.218 -1.591 1.882", "H 0.068 -0.831 0.749", "H 1.406 0.127 1.434", "H -2.828 0.407 1.667", "H -1.259 0.614 -1.101", "H -0.889 0.825 2.687", "H -1.076 1.619 1.371", "H 0.540 1.904 -0.329", "H -0.635 2.861 -0.611", "H -2.439 -0.932 -0.105", "H -1.134 -0.697 -1.918"], "saddle 1": ["C -2.199 1.731 -0.170", "Si -1.294 0.716 1.128", "C 0.350 1.439 1.692", "H -1.591 -0.795 1.291", "O -0.497 -0.519 -0.135", "O 0.461 -0.003 -1.334", "O -0.015 -1.777 -3.167", "O 1.278 -2.237 1.084", "O 2.796 -0.551 -0.385", "H -3.165 1.259 -0.421", "H -2.415 2.741 0.215", "H -1.619 1.828 -1.101", "H -2.157 1.058 2.361", "H 1.045 1.584 0.850", "H 0.198 2.410 2.191", "H 0.838 0.765 2.416", "H -0.604 -1.434 -3.859", "H 1.410 -0.180 -0.982", "H -0.485 -2.542 -2.797", "H 0.273 -0.695 -2.057", "H 1.227 -2.128 2.046", "H 0.549 -1.671 0.722", "H 2.457 -1.193 0.289", "H 3.160 0.191 0.123"], "the products' complex": ["C -0.465 -1.549 -1.076", "Si -0.731 0.198 -1.668", "C 0.702 0.841 -2.664", "H -1.464 0.918 0.395", "O -2.293 0.257 1.707", "O -0.909 1.236 -0.369", "O 1.998 -0.528 1.750", "O -0.406 -1.427 2.708", "O 1.365 2.000 0.925", "H -1.303 -1.889 -0.447", "H 0.462 -1.623 -0.485", "H -0.383 -2.235 -1.936", "H -1.979 0.249 -2.485", "H 1.634 0.795 -2.077", "H 0.839 0.235 -3.575", "H 0.537 1.887 -2.970", "H -2.495 0.910 2.394", "H 0.544 1.795 0.410", "H 2.240 -1.032 0.958", "H 0.470 -1.138 2.344", "H -1.627 -0.356 2.115", "H -0.546 -2.316 2.347", "H 1.980 2.379 0.279", "H 1.828 0.392 1.422"], "saddle 2": ["C -0.885 -2.314 -1.742", "Si 0.032 -1.754 -0.162", "C -1.277 -0.756 0.752", "H 0.385 -3.071 0.449", "O 1.545 -1.313 1.505", "O 2.169 -0.002 1.293", "O -0.346 2.932 0.247", "O 0.691 1.738 2.213", "O 0.432 1.530 -1.933", "H -0.221 -2.892 -2.408", "H -1.256 -1.446 -2.317", "H -1.754 -2.953 -1.502", "H 1.108 -0.925 -0.824", "H -1.038 -0.574 1.809", "H -2.243 -1.286 0.698", "H -1.414 0.219 0.256", "H -0.076 2.448 -0.580", "H 2.163 0.091 0.317", "H -0.026 1.308 2.712", "H 0.734 0.658 -1.616", "H 1.332 0.957 1.805", "H 0.251 2.245 1.411", "H -0.306 1.328 -2.532", "H 0.001 3.833 0.151"], "intermediate 1": ["C 2.352 1.931 0.847", "Si 0.851 0.792 0.733", "C -0.754 1.722 0.326", "H 1.095 0.390 -0.813", "O 1.625 -1.785 -0.137", "O 1.128 -1.002 0.997", "O -0.803 -0.328 -2.404", "O -2.184 -1.953 -1.034", "O -1.197 -2.230 1.213", "H 2.247 2.647 1.680", "H 2.503 2.496 -0.088", "H 3.267 1.342 1.030", "H 0.540 0.614 2.241", "H -1.594 1.010 0.247", "H -0.689 2.266 -0.632", "H -1.006 2.435 1.129", "H 1.584 -1.099 -0.849", "H -0.312 -1.754 1.219", "H -1.322 0.464 -2.621", "H -0.059 -0.001 -1.840", "H -2.156 -2.816 -1.485", "H -1.618 -1.282 -1.594", "H -1.754 -2.070 -0.048", "H -1.742 -1.789 1.884"], "saddle 3": ["C -1.918 -0.462 -0.020", "Si -0.330 -1.479 -0.075", "C -0.408 -2.912 -1.299", "H -0.572 -2.314 1.249", "O 1.010 -1.280 1.096", "O 2.193 -0.341 0.641", "O -0.199 2.872 1.020", "O 1.842 1.601 2.047", "O 0.059 2.058 -1.566", "H -2.157 -0.043 -1.013", "H -1.807 0.383 0.680", "H -2.771 -1.071 0.323", "H 0.486 -0.499 -1.022", "H -1.200 -3.631 -1.029", "H 0.551 -3.458 -1.307", "H -0.592 -2.548 -2.324", "H -1.023 2.497 1.367", "H 1.860 -0.118 -0.268", "H 1.055 2.122 1.677", "H 0.197 1.093 -1.453", "H 2.045 0.596 1.292", "H 2.608 2.198 2.019", "H -0.751 2.129 -2.095", "H -0.178 2.607 0.063"], "saddle 4": ["C -1.361 -1.177 1.331", "Si -2.022 -0.833 -0.371", "C -3.149 0.637 -0.509", "H -0.743 -0.543 -1.321", "O 2.159 0.369 -2.102", "O 0.476 -0.151 -1.620", "O 1.970 0.515 1.999", "O 0.393 1.793 0.190", "O 3.260 -0.831 0.018", "H -0.891 -0.277 1.755", "H -0.619 -1.990 1.312", "H -2.192 -1.481 1.992", "H -2.583 -2.049 -1.019", "H -4.066 0.447 0.077", "H -2.663 1.540 -0.109", "H -3.439 0.820 -1.556", "H 2.190 -0.188 -2.898", "H 0.453 0.620 -0.968", "H 1.416 -0.122 2.475", "H 2.471 -0.024 1.332", "H 0.858 2.593 -0.099", "H 0.960 1.405 0.906", "H 2.905 -0.400 -0.812", "H 4.216 -0.675 -0.001"]}, "notes_on_the_results": {"doubts": ["By r²SCAN-D4 and CCSD(T), saddle 4 is lower than saddle 1, so their own lowest path would cross that one."]}, "run_times": ["search by a learned potential (OrbMol-v2) plus a model of solvation, 2 runs (24 atoms): 283 to 565 s each on 32 vCPUs (Intel Xeon).", "convergence of saddles, with the descents to their ends, by B3LYP-D4 in C-PCM water, in PySCF, 4 runs (24 atoms): 530 to 1,131 s each on 8 vCPUs (AMD EPYC, Intel Xeon).", "relaxation of the lowest candidates by B3LYP-D4 in C-PCM water, in PySCF, 3 runs (24 atoms): 241 to 321 s each on 8 vCPUs (AMD EPYC, Intel Xeon).", "vibrations by B3LYP-D4 in C-PCM water, in PySCF, 7 runs (24 atoms): 404 to 552 s each on 16 vCPUs (AMD EPYC, Intel Xeon).", "def2-TZVPD single points in PySCF, in four functionals in SMD water, and in ωB97M-V also in C-PCM and a vacuum, 12 runs (3 to 24 atoms): 18 to 592 s each on 4 vCPUs (AMD EPYC, Intel Xeon).", "search by a learned potential (OrbMol-v2) plus a model of solvation, 4 runs (11 to 13 atoms): 17 to 167 s each on 16 vCPUs (AMD EPYC).", "relaxation of the lowest candidates by B3LYP-D4 in C-PCM water, in PySCF, 5 runs (3 to 13 atoms): 16 to 130 s each on 4 vCPUs (AMD EPYC, Intel Xeon).", "vibrations by B3LYP-D4 in C-PCM water, in PySCF, 5 runs (3 to 13 atoms): 7 to 184 s each on 4 vCPUs (AMD EPYC, Intel Xeon).", "search by a learned potential (OrbMol-v2) plus a model of solvation, 2 runs (3 to 4 atoms): 10 to 60 s each on 4 vCPUs (AMD EPYC)."]}